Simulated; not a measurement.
{"formula": "MnIn5Br8", "space_group": "R3m", "property": "relaxed structure and formation energy", "method": {"name": "r²SCAN+U+rVV10 (U = 1.7 eV on Mn)", "program": "dft", "known_error": "On oxides and halides with a U in our tests, it missed measured formation enthalpies by 0.03 eV per atom and volumes by 2% on average. Its competing phases and elements may have used any of our builds. Put on one zero, their energies agreed within 0.13 meV per atom in nine of ten, but about one magnetic run in fifty ended in another state."}, "notes": ["A learned potential took the relaxation's first steps, and DFT finished it. No distortion of lower symmetry was looked for, except any that an order of spins or orbitals brings, so the crystal may be unstable against one.", "The hull is built from a list of measured and predicted phases of these elements, in the same method. Most of those were relaxed by a learned potential and then loosely by DFT, which in a few left the potential's cell as it was.", "The energies of the metals with a U, and of O₂, F₂ and Cl₂, each have a shift that is fitted to measured formation enthalpies.", "A label such as In1 counts that element's sites, in the structure's order.", "The formation energy is relative to Mn's fitted energy, fcc In and solid Br₂.", "Our list of phases has no other structure of this formula, so none was compared.", "In our tests on five chlorides and bromides, the gap in r²SCAN with a U was up to 1.5 eV too narrow.", "r²SCAN+U+rVV10 can choose the wrong magnetic order, or give one to a crystal that really has none."], "caution": "Some of these results are doubtful; see the notes after them.", "structure": {"cell": {"a": 9.408, "c": 19.107}, "sites": [["Mn", "3a", 0, 0, 0], ["In", "3a", 0, 0, 0.2132], ["In", "3a", 0, 0, 0.6419], ["In", "9b", 0.1612, 0.8388, 0.4506], ["Br", "3a", 0, 0, 0.3552], ["Br", "3a", 0, 0, 0.8691], ["Br", "9b", 0.1733, 0.8267, 0.2197], ["Br", "9b", 0.1902, 0.8098, 0.7133]], "relaxed_in": "r²SCAN+U+rVV10 (U = 1.7 eV on Mn)", "before_relaxation": {"source": "a calculated one from the Alexandria database", "space_group": "F-43m", "cell": {"a": 12.911}, "sites": [["Mn", "4a", 0, 0, 0], ["In", "4c", 0.25, 0.25, 0.25], ["In", "16e", 0.629, 0.629, 0.629], ["Br", "16e", 0.3748, 0.3748, 0.3748], ["Br", "16e", 0.888, 0.888, 0.888]]}}, "values": {"formation_energy_eV_per_atom": -0.763, "energy_above_hull_meV_per_atom": 131, "band_gap_eV": 0.28, "gap_is_direct": false, "least_direct_gap_eV": 0.83, "density_g_per_cm3": 4.31, "volume_Å3_per_atom": 34.87, "magnetic_order": "ferromagnetic", "kind_of_order_is_decided_in_this_method": true, "net_moment_μB_per_formula_unit": 4.0, "dimensions_of_bonding": 3, "is_polar": true, "nearest_neighbours_Å": {"Mn–Br": 2.5, "In–Br": 2.71}, "neighbours": {"Mn": "4 Br at 2.50 Å [MnBr₄ tetrahedron]", "In1": "4 Br (1 at 2.71 and 3 at 2.83 Å) [InBr₄, with angles of 87 and 120°]", "In2 and In3": "6 Br at 3.11 to 3.39 Å [InBr₆ octahedron, angles 80 to 111°]", "Br1": "4 In (1 at 2.71 and 3 at 3.20 Å)", "Br2 and Br4": "1 Mn at 2.50 Å and 3 In at 3.24 to 3.39 Å", "Br3": "4 In (1 at 2.83, 1 at 3.11 and 2 at 3.27 Å)"}, "shortest_distances_of_other_pairs_Å": {"In–In": 3.9}, "lowest_mixture_of_other_formulas": [{"formula": "In7Br9", "space_group": "Pa-3", "share_of_atoms": 0.571, "formation_energy_eV_per_atom": -0.812, "structure_is_from": "the Materials Project"}, {"formula": "MnInBr3", "space_group": "Pnma", "share_of_atoms": 0.357, "formation_energy_eV_per_atom": -1.054, "structure_is_from": "the Materials Project"}, {"formula": "InBr", "space_group": "Cmcm", "share_of_atoms": 0.071, "formation_energy_eV_per_atom": -0.741, "structure_is_from": "the Materials Project"}], "energy_above_that_mixture_meV_per_atom": 131}, "notes_on_the_results": {"notes": ["The crystal's relaxation moved far from the starting structure.", "The crystal's relaxation began in space group F-43m with 14 atoms in the primitive cell, and didn't keep that symmetry.", "Through its 4 Br, Mn shares corners with 12 In. Through its 4 Br, In1 shares corners with 12 In (In–Br–In 112 to 149°). Through their 6 Br, In2 and In3 each share edges with 6 In, and corners with 3 Mn and 3 In (In–Br–In 112 to 149°).", "Occupations of the d shells' natural orbitals, out of 1 for each spin, with U = 1.7 eV on Mn: Mn, majority 1.00 × 2, 0.99 × 3 and minority 0.08 × 3, 0.04 × 2.", "The electrons with a U may settle in several states, and this is the lowest that a search found in this cell.", "The band gap runs from the top of the valence bands at a point near k = (0, 0.4, 1.18) in the minority spin to the bottom of the conduction bands at Γ in the other. The least direct gap within one spin lies at the zone-boundary point k = (0, 0.5, 1). Here k is in the reciprocal axes of the conventional cell."]}, "run_times": {"relaxation_and_ground_state": ["The learned potential PET-OMat, first guess at the structure, which DFT may not use (14 atoms): 7 s on 4 vCPUs (AMD EPYC).", "r²SCAN+U+rVV10 single point, 14 runs (14 atoms, spin-polarised): from 18 s (16 k-points, light settings) to 38 s (4×4×4 k-mesh, light settings) on 4 vCPUs (Intel Xeon), summing to 6.6 min.", "r²SCAN+U+rVV10 single point, 9 runs (spin-polarised): from 13 s (28 atoms, 16 k-points, light settings) to 2.2 min (28 atoms, 32 k-points, light settings) on 16 vCPUs (Intel Xeon), summing to 5.2 min.", "r²SCAN+U+rVV10 search for the lowest filling of the orbitals, 3 runs (14 atoms, spin-polarised, light settings): from 45 s to 57 s (both of those: 9 k-points) on 4 vCPUs (Intel Xeon), summing to 2.6 min.", "r²SCAN+U+rVV10 relaxation, 9 runs (spin-polarised): from 13 s (14 atoms, 50 k-points, 2 steps) to 2.9 min (28 atoms, 108 k-points, 7 steps) on 16 vCPUs (Intel Xeon), summing to 8.1 min.", "r²SCAN+U+rVV10 single point with band energies, 2 runs (14 atoms, 98 k-points, spin-polarised): 27 s (bands at 20 k-points) and 66 s (bands at 63 k-points) on 16 vCPUs (Intel Xeon).", "Together these used 4.6 vCPU-hours."]}}